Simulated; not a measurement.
{"formula": "Sc6CoBi2", "space_group": "P-62m", "property": "electric field gradients and quadrupole couplings", "method": {"name": "r²SCAN", "program": "dft", "known_error": "In our tests on 74 crystals, none a known magnet or with a U, 83 quadrupole couplings lay typically 10% from the measured ones, but small ones can be far off, and in four salts with nearly degenerate d orbitals Fe's Mössbauer splittings were mostly 1.6 to 3 times too large."}, "notes": ["The gradients are for atoms at rest. Vzz is the tensor's principal value of largest size. A coupling is the size of eQVzz/h, for the isotope's tabulated quadrupole moment Q (Stone, IAEA, INDC(NDS)-0833, 2021, and for Bi arXiv:2503.19488). A site's number counts its element's sites in the structure's order. The gradients are calculated with harder PAW data than usual, which can change the gradients at elements other than Bi by about a tenth.", "Spin–orbit coupling is left out, which can move the gradients at and beside Bi. In our tests it moved some heavy elements' by next to nothing, and Bi's in Bi₂Se₃ by over half.", "The gradients are those of the magnetic state, whose order, uneven filling of the orbitals or slight distortion can give a site a gradient or an asymmetry that the structure's symmetry forbids. Where it makes a site's atoms differ, the largest is given. An NQR line leaves out the hyperfine field of that order, which would split it.", "The remaining notes are on the crystal's structure and ground state.", "r²SCAN puts the magnetic metals Cr, Fe and Co too low in energy beside many of their compounds, so one that has been made can seem unstable, most of all where that element is among its competing phases.", "r²SCAN can give a metal moments that are too large, or that the real one lacks, and can choose the wrong order."], "caution": "Some of these results are doubtful; see the notes after them.", "structure": {"cell": {"a": 7.773, "c": 3.924}, "sites": [["Sc", "3f", 0.3861, 0, 0], ["Sc", "3g", 0.7692, 0, 0.5], ["Co", "1a", 0, 0, 0], ["Bi", "2d", "1/3", "2/3", 0.5]], "relaxed_in": "r²SCAN", "starting_structure": "a calculated one, made by putting other elements into a structure from the Materials Project or the Crystallography Open Database and relaxing it with the learned potential PET-OMat"}, "values": {"sites": {"Sc1": {"Vzz_1e21_V_per_m2": -2.23, "asymmetry": 0.64, "isotope": "45Sc", "quadrupole_coupling_size_MHz": 11.9, "highest_NQR_line_MHz": 2.43}, "Sc2": {"Vzz_1e21_V_per_m2": 1.51, "asymmetry": 0.67, "isotope": "45Sc", "quadrupole_coupling_size_MHz": 8.03, "highest_NQR_line_MHz": 1.64}, "Co": {"Vzz_1e21_V_per_m2": 2.55, "asymmetry": 0.0, "isotope": "59Co", "quadrupole_coupling_size_MHz": 25.8, "highest_NQR_line_MHz": 5.54}, "Bi": {"Vzz_1e21_V_per_m2": -1.73, "asymmetry": 0.0, "Vzz_axis": "along c", "isotope": "209Bi", "quadrupole_coupling_size_MHz": 17.6, "highest_NQR_line_MHz": 2.94}}}, "ground_state": {"method": "r²SCAN", "program": "dft", "energy_above_hull_meV_per_atom": 8, "magnetic_order": "ferromagnetic"}, "notes_on_the_results": {"notes": ["By Löwdin's projections, Bi's p orbital along the axis of Vzz holds 1.36 electrons, and the two across it 1.38 each on average. These counts move charge from anions to cations, so they compare only between sites with like neighbours, and to about 0.03 electron. In our tests an imbalance of under 0.2 electron followed the gradient poorly.", "At Sc1, Sc2 and Co, a coarser mesh of k-points may change the gradient by up to a quarter, or by 0.04 × 10²¹ V/m² where it is small."]}, "run_times": {"this_property": ["r²SCAN single point with electric field gradients, 2 runs (9 atoms, spin-polarised, 800 eV cutoff): 2.0 min (1,024 k-points) and 3.6 min (2,541 k-points) on 16 vCPUs (AMD EPYC).", "r²SCAN single point (9 atoms, 637 k-points, spin-polarised): 43 s on 16 vCPUs (AMD EPYC).", "Together these used 1.7 vCPU-hours."]}}